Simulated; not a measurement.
{"formula": "Na2Ni(SO4)2·4H2O", "space_group": "P2_1/c", "property": "electric field gradients and quadrupole couplings", "method": {"name": "r²SCAN+U (U = 2.4 eV on Ni)", "program": "our DFT code", "known_error": "In our tests on 74 crystals, none a known magnet or with a U, 83 quadrupole couplings lay typically 10% from the measured ones, but small ones can be far off, and in four salts with nearly degenerate d orbitals Fe's Mössbauer splittings were mostly 1.6 to 3 times too large."}, "notes": ["The gradients are for atoms at rest. Vzz is the tensor's principal value of largest size. A coupling is the size of eQVzz/h, for the isotope's tabulated quadrupole moment Q (Stone, IAEA, INDC(NDS)-0833, 2021). A site's number counts its element's sites in the structure's order.", "The gradient at Ni is less sure than the known error says. In our repeats of gradients over 0.3 × 10²¹ V/m² that passed our other checks, our DFT code's and VASP's sizes differed by over a quarter at 17 of 48 sites of Ni and 12 of 44 of Ir, against 4% of all others.", "The gradients are those of the magnetic state, whose order, uneven filling of the orbitals or slight distortion can give a site a gradient or an asymmetry that the structure's symmetry forbids. Where it makes a site's atoms differ, the largest is given. An NQR line leaves out the hyperfine field of that order, which would split it.", "Our tests had no ²H. Where water or a CH₃, NH₃ or NH₄ group turns, a measured coupling is an average, and can be far smaller.", "The remaining notes are on the crystal's structure and ground state.", "In our tests on oxides of divalent Mn or Ni, the gap in r²SCAN with a U was mostly too narrow, by up to 1.8 eV.", "r²SCAN+U can choose the wrong magnetic order, or give one to a crystal that really has none."], "caution": "Some of these results are doubtful; see the notes after them.", "values": {"sites": {"Na": {"Vzz_1e21_V_per_m2": -0.64, "asymmetry": 0.29, "Vzz_axis": "at 17° to its shortest bond (to O)", "isotope": "23Na", "quadrupole_coupling_size_MHz": 1.62, "highest_NQR_line_MHz": 0.821}, "Ni": {"Vzz_1e21_V_per_m2": -2.36, "asymmetry": 0.53, "isotope": "61Ni", "quadrupole_coupling_size_MHz": 9.23, "highest_NQR_line_MHz": 4.82}, "H1": {"Vzz_1e21_V_per_m2": 3.49, "asymmetry": 0.12, "isotope": "2H", "quadrupole_coupling_size_MHz": 0.241, "highest_NQR_line_MHz": 0.188}, "H2": {"Vzz_1e21_V_per_m2": 3.21, "asymmetry": 0.11, "isotope": "2H", "quadrupole_coupling_size_MHz": 0.222, "highest_NQR_line_MHz": 0.173}, "H3": {"Vzz_1e21_V_per_m2": 3.18, "asymmetry": 0.1, "isotope": "2H", "quadrupole_coupling_size_MHz": 0.22, "highest_NQR_line_MHz": 0.17}, "H4": {"Vzz_1e21_V_per_m2": 3.59, "asymmetry": 0.1, "isotope": "2H", "quadrupole_coupling_size_MHz": 0.248, "highest_NQR_line_MHz": 0.192}, "S": {"Vzz_1e21_V_per_m2": -1.01, "asymmetry": 0.4, "isotope": "33S", "quadrupole_coupling_size_MHz": 1.69, "highest_NQR_line_MHz": 0.865}, "O1": {"Vzz_1e21_V_per_m2": -11.4, "asymmetry": 0.87, "isotope": "17O", "quadrupole_coupling_size_MHz": 7.05, "highest_NQR_line_MHz": 1.91}, "O2": {"Vzz_1e21_V_per_m2": -12.8, "asymmetry": 0.73, "isotope": "17O", "quadrupole_coupling_size_MHz": 7.95, "highest_NQR_line_MHz": 2.2}, "O3": {"Vzz_1e21_V_per_m2": 13.1, "asymmetry": 0.05, "isotope": "17O", "quadrupole_coupling_size_MHz": 8.1, "highest_NQR_line_MHz": 2.43}, "O4": {"Vzz_1e21_V_per_m2": 14.1, "asymmetry": 0.13, "isotope": "17O", "quadrupole_coupling_size_MHz": 8.71, "highest_NQR_line_MHz": 2.6}, "O5": {"Vzz_1e21_V_per_m2": 13.5, "asymmetry": 0.03, "isotope": "17O", "quadrupole_coupling_size_MHz": 8.35, "highest_NQR_line_MHz": 2.51}, "O6": {"Vzz_1e21_V_per_m2": 13.5, "asymmetry": 0.09, "isotope": "17O", "quadrupole_coupling_size_MHz": 8.35, "highest_NQR_line_MHz": 2.5}}}, "structure": {"cell": {"a": 5.468, "b": 8.162, "c": 11.006, "beta": 99.78}, "sites": [["Na", "4e", 0.1215, 0.0726, 0.3637], ["Ni", "2a", 0, 0, 0], ["H", "4e", 0.2361, 0.7249, 0.0122], ["H", "4e", 0.2208, 0.6364, 0.3432], ["H", "4e", 0.2308, 0.0551, 0.8202], ["H", "4e", 0.3233, 0.6925, 0.637], ["S", "4e", 0.3771, 0.2146, 0.6365], ["O", "4e", 0.1211, 0.5354, 0.336], ["O", "4e", 0.1736, 0.7126, 0.5764], ["O", "4e", 0.2113, 0.0846, 0.5796], ["O", "4e", 0.3207, 0.1272, 0.0718], ["O", "4e", 0.3571, 0.2314, 0.7696], ["O", "4e", 0.3589, 0.6737, 0.87]], "relaxed_in": "r²SCAN+U (U = 2.4 eV on Ni)", "starting_structure": "a measured one from the Crystallography Open Database"}, "ground_state": {"method": "r²SCAN+U", "program": "our DFT code", "energy_above_hull_meV_per_atom": 0, "magnetic_order": "ferromagnetic", "kind_of_order_is_decided_in_this_method": false}, "notes_on_the_results": {"notes": ["Where the asymmetry is near 1, Vzz's sign and axis say little.", "The remaining notes are on the crystal's structure and ground state.", "The magnetic order is undecided, since the lowest states are too close to rank with confidence."]}, "run_times": {"this_property": ["Our DFT code, r²SCAN+U single point with electric field gradients (50 atoms, 90 k-points, spin-polarised): 69 s on 16 vCPUs (AMD EPYC)."]}}